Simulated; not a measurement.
{"formula": "KCaHF2", "space_group": "P4/mmm", "property": "spin–orbit splittings at the band edges", "method": {"name": "r²SCAN with spin–orbit coupling", "program": "dft", "known_error": "In our tests on 11 semiconductors with no atom heavier than tellurium, r²SCAN's split-off energies were typically 5% under the measured ones (in Carrier and Wei, arXiv:cond-mat/0403409), while its gaps are usually too narrow, and its spin splittings have had only one test against measurement (Sakano et al., arXiv:1205.3005)."}, "notes": ["The bands, and so the gap, were made self-consistent with spin–orbit coupling, with no atom moved.", "The crystal has an inversion, which with time reversal keeps every level twofold, so no band's spins are split.", "The remaining notes are on the crystal's structure and ground state.", "The gap in r²SCAN is typically 20 to 30% too narrow, by our tests."], "values": {"r²SCAN_gap_without_the_coupling_eV": 4.99, "r²SCAN_gap_with_the_coupling_eV": 4.99, "valence_top_at": "R", "conduction_bottom_at": "X", "valence_spin_splitting_meV": 0, "valence_spin_splitting_coefficient_α_eV_Å": 0, "conduction_spin_splitting_meV": 0, "conduction_spin_splitting_coefficient_α_eV_Å": 0}, "structure": {"cell": {"a": 4.423, "c": 4.41}, "sites": [["K", "1a", 0, 0, 0], ["Ca", "1d", 0.5, 0.5, 0.5], ["H", "1c", 0.5, 0.5, 0], ["F", "2e", 0, 0.5, 0.5]], "relaxed_in": "r²SCAN", "starting_structure": "a calculated one from the Alexandria database"}, "ground_state": {"method": "r²SCAN", "program": "dft", "energy_above_hull_meV_per_atom": 40, "magnetic_order": "none"}, "notes_on_the_results": {"notes": ["Without the coupling, neither edge is a threefold level that lies clear of the other bands, so no split-off energy is given."]}, "run_times": {"this_property": ["r²SCAN+SOC single point with band energies (5 atoms, 5×5×5 k-mesh, with a search for the band edges over many further k-points): 5 s on 16 vCPUs (Intel Xeon)."]}}